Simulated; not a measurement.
{"formula": "Bi2TeO6", "space_group": "Cmce", "property": "surface energy and band edges", "of": {"face": "(1 1 0)", "termination": "O, with Bi at 0.25 Å beneath it as cut"}, "method": {"name": "r²SCAN on a slab, with HSE06 for the band edges that are marked so", "program": "dft", "known_error": "In our tests on ten faces, ionisation energies were on average 0.4 eV off in HSE06 and 0.8 in r²SCAN, and up to 1.1 and 1.7 too low (MgO), and seven faces' affinities 0.3 and 0.4 eV off on average, and up to 0.9 and 1.2; the surface energy is untested."}, "notes": ["The band edges are the crystal's own, and leave out the face's states in the gap.", "The cut breaks 8.5 Bi–O (2.24 to 2.36 Å) and 4.2 Te–O (1.96 Å) bonds per nm², besides 8.5 Bi–O (2.91 Å) contacts, for the two new faces together.", "The slab is bare and stoichiometric. A learned potential (PET-OMat) chose its cut and starting positions, from which r²SCAN relaxed it, with its middle held. A reconstruction may have been missed.", "The values leave out spin–orbit coupling.", "The remaining notes are on the crystal's structure and ground state.", "A real form can lie above another if it is made at high pressure or temperature. DFT can also misrank two forms, as r²SCAN puts rutile above anatase, and hcp Co above bcc."], "caution": "Some of these results are doubtful; see the notes after them.", "structure": {"cell": {"a": 5.387, "b": 16.665, "c": 5.386}, "sites": [["Bi", "8f", 0, 0.1729, 0.4869], ["Te", "4a", 0, 0, 0], ["O", "8e", 0.25, 0.2483, 0.25], ["O", "8e", 0.25, 0.4721, 0.25], ["O", "8f", 0, 0.1094, 0.0778]], "relaxed_in": "r²SCAN", "starting_structure": "a calculated one from the Materials Project", "slab": {"atoms": 54, "thickness_A": 15.4, "surface_cell": {"a": 5.39, "b": 8.76, "gamma": 90.0}}}, "values": {"surface_energy_J_per_m2": 1.02, "ionisation_energy_eV": 7.1, "electron_affinity_eV": 5.06, "ionisation_energy_hse06_eV": 7.64, "electron_affinity_hse06_eV": 4.8, "gap_at_face_eV": 1.89, "filled_surface_states_above_valence_top_eV": 0.15, "tensile_surface_stress_averaged_over_directions_N_per_m": -2.3, "outer_atoms_move_out_from_slab_middle_A": {"O": 0.4}}, "ground_state": {"method": "r²SCAN", "program": "dft", "energy_above_hull_meV_per_atom": 8, "magnetic_order": "none"}, "notes_on_the_results": {"notes": ["Relaxing moves O atoms by up to 1.1 Å, so the values are of a face that has rearranged, and may no longer end as it was cut.", "Another cut of this face gives 1.12 J/m².", "The remaining notes are on the crystal's structure and ground state.", "The crystal lies 8 meV per atom above another structure of this formula, one from our own calculations in space group P2_1/c.", "Without spin–orbit coupling, a wide gap in r²SCAN of an oxide of Bi is typically within about 10% of the measured edge of absorption."]}, "run_times": {"this_property": ["The learned potential PET-OMat, first guess at the structure, which DFT may not use (18 atoms): 10 s on 4 vCPUs (Intel Xeon).", "The learned potential PET-OMat, screening and relaxations of candidate slabs, 3 runs (at most 128 atoms): from 2.1 min (1 face) to 10 min (15 faces) on 16 vCPUs (Intel Xeon), summing to 15 min.", "r²SCAN relaxation in a fixed cell, 10 runs (cell with vacuum): from 88 s (36 atoms, 6 k-points, 8 steps) to 16 min (108 atoms, 4 k-points, 13 steps) on 16 vCPUs, summing to 73 min.", "r²SCAN single point, 14 runs: from 8 s (36 atoms, 30 k-points) to 3.3 min (108 atoms, 6 k-points, cell with vacuum) on 16 vCPUs, summing to 12 min.", "r²SCAN single point, 6 runs: from 7 s (18 atoms, 60 k-points) to 41 s (36 atoms, 6 k-points, cell with vacuum) on 4 vCPUs (AMD EPYC), summing to 2.2 min.", "r²SCAN single point with band energies, 5 runs (cell with vacuum): from 3.0 min (54 atoms, 12 k-points, bands at 22 k-points) to 13 min (108 atoms, 6 k-points, bands at 17 k-points) on 16 vCPUs (AMD EPYC), summing to 32 min.", "r²SCAN single point with band energies (18 atoms, 36 k-points, bands at 1 k-point): 5 s on 4 vCPUs (AMD EPYC).", "HSE06 single point with band energies (18 atoms, 36 k-points, bands at 1 k-point): 48 s on 16 vCPUs (AMD EPYC).", "HSE06 single point, 2 runs (72 atoms, 4 k-points, cell with vacuum): 17 to 20 min each on 32 vCPUs (AMD EPYC).", "HSE06 single point, 3 runs (cell with vacuum): from 3.8 min (36 atoms, 6 k-points) to 58 min (72 atoms, 4 k-points) on 16 vCPUs (AMD EPYC), summing to 68 min.", "Together these used 73 vCPU-hours.", "These runs were for 5 cuts of its faces together."]}}